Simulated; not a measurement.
{"formula": "FeCoNi6", "space_group": "P4/mmm", "property": "plasma frequency and Fermi velocity", "method": {"name": "r²SCAN", "program": "The DFT code and BoltzTraP2 26.3.1", "known_error": "In our tests on 28 metals, its plasma frequencies missed the measured ones by 13% in the median and were mostly too high, most of all in the magnets Fe and FeSn, at 1.7 and 2.6 times the measured."}, "notes": ["BoltzTraP2 interpolated the bands from 532 irreducible k-points. The sums over the Fermi surface are at 300 K, without spin–orbit coupling. The plasma frequency is Drude's, unscreened. All electrons are taken to have one mean free path λ, which isn't calculated. Correlations that make electrons heavier are left out.", "These are the figures of the magnetic order that is given, and can change much with that order.", "The remaining notes are on the crystal's structure and ground state.", "r²SCAN puts the magnetic metals Cr, Fe and Co too low in energy beside many of their compounds, so one that has been made can seem unstable, most of all where that element is among its competing phases.", "r²SCAN can give a metal moments that are too large, or that the real one lacks, and can choose the wrong order."], "structure": {"cell": {"a": 4.968, "c": 3.489}, "sites": [["Fe", "1a", 0, 0, 0], ["Co", "1c", 0.5, 0.5, 0], ["Ni", "2f", 0, 0.5, 0], ["Ni", "4k", 0.251, 0.251, 0.5]], "relaxed_in": "r²SCAN", "starting_structure": "a calculated one from the Alexandria database"}, "values": {"plasma_frequency_eV": 6.5, "rms_fermi_velocity_1e5_m_per_s": 4.46, "resistivity_times_mean_free_path_1e-16_ohm_m2": 7.81, "lowest_plasma_frequency_eV": 6.3, "highest_plasma_frequency_eV": 6.6, "resistivity_times_mean_free_path_along_best_axis_1e-16_ohm_m2": 7.57, "resistivity_times_mean_free_path_along_worst_axis_1e-16_ohm_m2": 8.34, "spin_polarisation_of_current_percent": 72}, "ground_state": {"method": "r²SCAN", "program": "dft", "energy_above_hull_meV_per_atom": 18, "magnetic_order": "ferromagnetic"}, "notes_on_the_results": {"notes": ["The plasma frequency is 6.60 eV in the ab plane and 6.30 along c, with a root mean square of 6.50.", "The resistivity times λ is 7.57 × 10⁻¹⁶ Ω m² in the ab plane and 8.34 along c, with a harmonic mean of 7.81.", "The mean plasma frequency is 6.04 eV for the majority spin and 2.41 eV for the minority spin, which add in squares. In these sums the two spins have 0.13 and 0.74 states per eV and atom, with root-mean-square velocities of 10.6 and 1.80 × 10⁵ m/s. With one relaxation time, the current's spin polarisation is 72%, in favour of the majority spin."]}, "run_times": {"this_property": ["r²SCAN single point with band energies, 6 runs (8 atoms, 980 k-points, spin-polarised): from 14 s (bands at 100 k-points) to 31 s (bands at 320 k-points) on 16 vCPUs (AMD EPYC), summing to 2.1 min.", "BoltzTraP2, band interpolation and Boltzmann transport, 3 runs (8 atoms): from 36 s (17 bands, 532 irreducible k-points) to 45 s (19 bands, 100 irreducible k-points) on 4 vCPUs (AMD EPYC), summing to 2.0 min.", "Together these used 42 vCPU-minutes."]}}